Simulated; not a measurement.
{"formula": "Pd8Te", "space_group": "I4/mmm", "property": "dilute substitutional solute", "of": {"solute": "Mn"}, "method": {"name": "r²SCAN supercell, relaxed in a fixed cell and corrected for its strain", "program": "dft", "known_error": "In pure non-magnetic metals, plain r²SCAN missed 22 measured heats of solution by 0.13 eV on average and up to 0.5, 32 changes of volume by 0.6 Å³ and up to 3.8, with transition metals' the worst, and 18 bindings with a vacancy by 0.07 eV and up to 0.2, and all three heats at saturation were 0.3 to 0.7 eV too high; no compound was checked."}, "notes": ["One atom of Mn took the place of one of Te or Pd in a supercell of 54 atoms that repeats every 9.3 Å, and the atoms were relaxed in the fixed cell. Each of three unlike sites was calculated.", "An element's sites are numbered in the order in which the structure lists them.", "The values leave out spin–orbit coupling."], "structure": {"cell": {"a": 8.32, "c": 4.049}, "sites": [["Pd", "8h", 0.3314, 0.3314, 0], ["Pd", "8i", 0.3343, 0, 0], ["Te", "2a", 0, 0, 0]], "relaxed_in": "r²SCAN", "starting_structure": "a calculated one from the Alexandria database"}, "values": {"replaces": "Te", "heat_of_solution_from_its_element_eV": -1.7, "chemical_potential_of_the_replaced_atom_for_that_heat_from_its_element_eV": -1.25, "heat_of_solution_at_saturation_eV": -0.11, "change_of_volume_Å3_per_solute_atom": -6.0, "solute_moment_μB": 4.3}, "ground_state": {"method": "r²SCAN", "program": "dft", "energy_above_hull_meV_per_atom": 12, "magnetic_order": "none"}, "notes_on_the_results": {"notes": ["Its heat of solution on Te is −1.70 eV, counted from antiferromagnetic δ-Mn (space group Im-3m, lower in r²SCAN than its usual form), so dissolving it gives off heat. That is for the growth of the host that favours the solute most, with a chemical potential, counted from the element at 0 K, of −1.25 eV for Te, in equilibrium with elemental Pd and solid Pd₅Te (structure by analogy). The heat would be −1.27 eV on Pd2 and −1.20 eV on Pd1, in the growth that favours each. At saturation the heat on Te is −0.11 eV, with chemical potentials, counted from the elements at 0 K, of −1.59 eV for Mn and −1.25 eV for Te, in equilibrium with elemental Pd, solid Pd₅Te (structure by analogy) and solid MnPd₁₀ (structure by analogy). That heat depends on how stable solid Pd₅Te and solid MnPd₁₀ really are, for which only a predicted structure was used. With little or no cost even then, it may dissolve far beyond the dilute limit, or form a compound that isn't listed.", "With the Mn on Te, relaxing moves the nearest atoms: 12 Pd by 0.03 Å inwards on average. The Mn stays on the site, and as nearest neighbours has 12 Pd at 2.78 Å. By the cell's stress and the host's bulk modulus, each atom of Mn would shrink the crystal by 6.0 Å³, or 39% of a mean atom's volume. For the fixed cell's strain, 0.01 eV has been taken off its energy there. The Mn has a moment of 4.26 μB. A real solute's may fluctuate or be screened, which this calculation can't show, and its size and heat depend on it. The cell has a net moment of 6.18 μB, along the solute's.", "On Pd2 the Mn would change the volume by +1.0 Å³, has a moment of 4.19 μB, and has 11 Pd at 2.65 to 2.83 Å and 1 Te at 3.07 Å. On Pd1 it would change the volume by +0.8 Å³, has a moment of 4.17 μB, and has 10 Pd at 2.65 to 2.81 Å and 2 Te at 3.09 Å.", "No site between the atoms was calculated. Each cell was relaxed again after the Mn had been pushed 0.3 Å off its place, so that no symmetry could hold it. That gained no more than 0.02 eV. A lower form may still have been missed. Zero-point motion and the entropy of vibrations are left out."]}, "run_times": {"this_property": ["Choice of a supercell: 2 s on 16 vCPUs (AMD EPYC).", "r²SCAN single point (9 atoms, 1,050 k-points): 77 s on 4 vCPUs (AMD EPYC 9R45).", "r²SCAN single point, 8 runs: from 61 s (9 atoms, 1,050 k-points) to 15 min (54 atoms, 175 k-points, spin-polarised) on 16 vCPUs (Intel Xeon), summing to 39 min.", "r²SCAN relaxation in a fixed cell, 12 runs (54 atoms, 24 k-points): from 48 s (4 steps) to 4.7 min (spin-polarised, 5 steps) on 16 vCPUs (Intel Xeon), summing to 32 min.", "Together these used 19 vCPU-hours.", "Its runs, timed or not, include those on the perfect crystal, but not any shared ones behind its elements' energies and its competing phases."]}}